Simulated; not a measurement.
{"formula": "Ce3Si2S8Cl", "space_group": "C2/c", "property": "lattice thermal conductivity", "of": {"temperature_K": 300}, "method": {"name": "the phonons' Boltzmann equation by relaxation times, with three-phonon and isotope scattering but none by spins, and wave-like tunnelling between branches, on forces from r²SCAN", "program": "The DFT code and phono3py 4.13, with our own scripts for the force constants", "known_error": "In our tests near 300 K, some in PBEsol, crystals that were too anharmonic for this method or had imaginary modes came out at 0.3 to 4 times the measured value."}, "notes": ["The forces are those of the antiferromagnetic state that was calculated, at 0 K. Heat that the spins carry is left out, and so is their scattering of phonons. That scattering would lower the lattice's part, above all where the spins are disordered. In our test at 300 K, MnF₂, MnO and MnTe, and NiO and Fe₂O₃ with a U, came out at 0.7 to 1.4 times their measured conductivities, but Cr₂O₃ at 3.4 times.", "An element's sites are numbered in the order in which the structure lists them.", "Wavevectors q are in the reciprocal axes of the conventional cell.", "The remaining notes are on the crystal's structure and ground state.", "r²SCAN leaves the 4f electron of trivalent Ce at the Fermi level, which can make an insulator a metal. A partly filled 4f shell has several states in r²SCAN, and a calculation can end in one that is up to 0.1 eV per atom above the lowest.", "r²SCAN can choose the wrong magnetic order, or give one to a crystal that really has none."], "caution": "Some of these results are doubtful; see the notes after them.", "values": {"conductivity_W_per_m_K": null}, "structure": {"cell": {"a": 15.672, "b": 7.73, "c": 11.06, "beta": 96.5}, "sites": [["Ce", "4e", 0, 0.1177, 0.25], ["Ce", "8f", 0.1931, 0.3786, 0.6869], ["Si", "8f", 0.1606, 0.0309, 0.0312], ["S", "8f", 0.0656, 0.1555, 0.5549], ["S", "8f", 0.1465, 0.2487, 0.1419], ["S", "8f", 0.1485, 0.0884, 0.8431], ["S", "8f", 0.2155, 0.4264, 0.4155], ["Cl", "4e", 0, 0.4955, 0.25]], "relaxed_in": "r²SCAN", "starting_structure": "a measured one from the Crystallography Open Database"}, "ground_state": {"method": "r²SCAN", "program": "dft", "energy_above_hull_meV_per_atom": 0, "magnetic_order": "antiferromagnetic", "kind_of_order_is_decided_in_this_method": false}, "notes_on_the_results": {"notes": ["The conductivity isn't settled, since the fitted force constants give imaginary phonons, among them one of 19i cm⁻¹ at the zone-boundary point q = (1, 0, 0) (in the Brillouin zone of C2/c), with 56% of its kinetic energy on Ce (54% on Ce2), 23% on S (11% on S4) and 17% on Cl, so the crystal may be unstable at 0 K in this method, though the error from the fit or the k-points can be as large in a soft mode.", "With the imaginary modes simply left out, phono3py gives 0.44 W/(m K) at 300 K, as a mean over directions, with principal values from 0.37 to 0.48. That is by relaxation times and tunnelling, and without four-phonon scattering. It may be far off, and counts as no value. In our test in DFT, five real crystals with modes of up to 110i cm⁻¹ came out at 0.3 to 1.9 times their measured conductivities.", "Its stability wasn't tested further by a spectrum from frozen waves.", "The remaining notes are on the crystal's structure and ground state.", "The magnetic order is undecided, since the lowest states are too close to rank with confidence.", "Beside the open 4f shell of trivalent Ce, the gap in r²SCAN usually opens at the 4f levels, and one of this size was typically a third of HSE06's in our tests."]}, "run_times": {"this_property": ["Drawing of randomly displaced supercells: 2 s on 4 vCPUs (AMD EPYC).", "r²SCAN single point, 74 runs (spin-polarised): from 2.1 min (112 atoms, 3 k-points) to 14 min (140 atoms, 2×2×2 k-mesh) on 16 vCPUs (AMD EPYC), summing to 6.4 h.", "PBEsol+U single point, 2 runs (28 atoms, spin-polarised): 3.8 min (72 k-points) and 4.7 min (18 k-points) on 16 vCPUs (AMD EPYC).", "PBEsol+U single point (28 atoms, 18 k-points, spin-polarised): 3.1 min on 4 vCPUs (Intel Xeon).", "PBEsol+U search for the lowest filling of the orbitals (28 atoms, 9 k-points, spin-polarised, light settings): 14 min on 4 vCPUs (Intel Xeon).", "PBEsol+U relaxation (28 atoms, 18 k-points, spin-polarised, 8 steps): 7.4 min on 16 vCPUs (AMD EPYC).", "PBEsol+U single point with band energies, 4 runs (28 atoms, 72 k-points, spin-polarised): from 2.0 min (bands at 11 k-points) to 2.5 min (bands at 10 k-points) on 16 vCPUs (AMD EPYC), summing to 8.9 min.", "PBEsol+U DFPT permittivity and Born charges with their ground state (28 atoms, 30 k-points, 240-point k-mesh for the field's response in a reduced basis, spin-polarised): 7.8 min on 32 vCPUs (AMD EPYC).", "phono3py, harmonic phonons, after a fit of force constants to given forces (28 atoms, 210 q-points): 4.7 min on 16 vCPUs (AMD EPYC).", "phono3py, phonon Boltzmann transport by relaxation times with three-phonon scattering, after a fit of force constants to given forces (28 atoms, 210 q-points): 14 min on 16 vCPUs (Intel Xeon).", "Together these used 119 vCPU-hours."]}}